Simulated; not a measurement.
{"reaction": "[Ru(H₂O)₆]³⁺ + C₁₀H₈N₂ ⇌ [Ru(C₁₀H₈N₂)(H₂O)₄]³⁺ + 2 H₂O", "what": "Binding of C₁₀H₈N₂, to give Ru(III) with 1 × 2,2′-bipyridine, at a net charge of +3", "ligand": {"name": "2,2′-bipyridine", "as_a_neutral_molecule": "C₁₀H₈N₂", "SMILES_without_its_movable_protons,_and_with_its_donors_numbered": "[n:1]1ccccc1-c1cccc[n:2]1"}, "about": "An equilibrium in water at 25 °C and infinite dilution, of the sort that decides what wet etches, cleans and polishes dissolve and keep in solution. A complex here has one central atom, and is given in its lowest form found, with whatever number of bound waters that has. Ions and ligands are crossed to fill series, so many of these species would really precipitate, polymerise or react further, or form too slowly to be seen, and none of that is considered.", "series": ["Binding of C₁₀H₈N₂, to give M(III) with 1 × 2,2′-bipyridine, at a net charge of +3", "Binding of L, with a charge of 0, to give Ru(III) with 1 × L, at a net charge of +3", "Binding of C₁₀H₈N₂, to give Ru(III) with n × 2,2′-bipyridine, at a net charge of +3"], "method": {"solvent": "There are two models of the water, both inside a continuum. The fuller one gives each solute 12 explicit outer waters, beyond any that are bound to its centre. The other has no outer waters. The continuum has no hydrogen bonds, and hydrates small or highly charged ions too weakly, so without outer waters a reaction that neutralises charge is often too favourable by many powers of ten.", "structures": "The learned potential OrbMol-v2, with a cheap continuum and corrections from DFT, searched the number of bound waters, the donors, the protons' places, the shape and the conformation. The lowest forms were then relaxed in B3LYP-D4 by PySCF, in C-PCM water with SMD's radii, with def2-SVP on H to F, def2-TZVP on heavier atoms (less the main groups' f functions), and diffuse functions on N, chalcogens and halogens. They were ranked by their free energy in ωB97M-V, the main method, less 8 kJ/mol for each bound water, which is our estimate of its gain from outer waters. The lowest was given outer waters, as were any close second and any likely form with one or two more bound waters, which may last only among outer ones. The lowest of those was then taken, by that method and the potential's vibrations, or by DFT's own where those were in doubt. It's used in every method. The model with no outer waters uses the form from which that cluster was begun, which needn't be its own lowest. Except under its clusters, a species is described below as it is with no outer waters.", "outer_waters": "The learned potential searched about 250 arrangements of the outer waters on that form, and B3LYP-D4 relaxed the whole of the likeliest cluster in which the solute keeps its protons and ligands. Its vibrations are from one-sided differences of DFT's forces, less the potential's estimate of their anharmonic error. A solute X has the chemical potential of X(H₂O)₁₂, less that of (H₂O)₁₂ at a twelfth of the liquid's concentration. One minimum so stands for the liquid's many arrangements. Bound waters may come off as it relaxes, which leaves more than 12 outer ones, and those further ones are subtracted at water's own chemical potential. The solute's conformation isn't searched again among the waters, so it may keep an inner hydrogen bond that they would really open. A free ligand, or an ion with only water's ligands, usually has the mean of two or three independent searches. Any CCSD(T) value with outer waters is ωB97M-V's, plus what CCSD(T) changes in the reaction without them, in which each proton is for this counted as H₃O⁺ less H₂O. There is none if a species has another form among the waters.", "free_energies": "All methods share the terms for nuclear motion: a rigid rotor with B3LYP-D4's unscaled harmonic vibrations, from differences of its forces, with Grimme's free-rotor entropy for modes under about 100 cm⁻¹. Small imaginary wavenumbers, which waters' nearly free turns often give, count as real. The terms include the spin's multiplicity and the symmetry number, which for a complex and its clusters is that of its donors on the nearest ideal polyhedron, halved if it's chiral and its ligand isn't. A linear complex has the whole molecule's, if that is larger. Other forms, conformers and orbital degeneracy aren't counted. Solutes are at 1 mol/L, and water is the pure liquid.", "energies": "Final energies are single points by PySCF, in the def2-TZVPD basis with density fitting, in SMD's continuum of water at 25 °C, with SMD18's radii for Br and I and at least 2 Å for each metal. Elements past Kr have def2's scalar-relativistic core potentials, and there is no other relativity, no spin–orbit coupling and no counterpoise correction. The second continuum is C-PCM, with 1.2 times the van der Waals radii (1.32 Å for H, and at least 2.4 Å for metals) and no surface tensions. The values in a vacuum are on the same structures. There most ions with two or more negative charges don't bind their last electrons, which only the basis holds in. Open shells are unrestricted. Several fillings of the centre's open shell were tried where its levels lie close.", "water": "With outer waters, a water molecule's chemical potential is the step from (H₂O)₁₂ to (H₂O)₁₃, by the means of about 16 searches of each. Without them, it's that of one molecule in the continuum, at 55.34 mol/L.", "properties": "Charges, spins and Wiberg's bond orders are of ωB97M-V's orbitals in SMD, in intrinsic atomic orbitals that are built on the free atoms' Hartree–Fock orbitals. The frontier levels are that calculation's too, where the lowest empty one is often a diffuse state, and the dipole is about the centre of mass.", "tests": "Of 464 species that were searched again with twice the starts, 13 came out over 14 kJ/mol lower with outer waters, which is 2.5 powers of ten in a constant, and 13 as much higher. The largest fall was 25 kJ/mol. Of 925 searches of outer waters on ions that had several, 1 ended over 25 kJ/mol above their middle one, or the lower of two. Such a stray is left out, but wouldn't be noticed in a complex with a ligand, which nearly always has only one. In 189 reactions with no outer waters, ωB97M-V/def2-QZVPPD was 2.9 kJ/mol from the main method on average (4.2% of their free energies' mean size). In 189 reactions with no outer waters, ωB97M-V by Psi4 was 0.9 kJ/mol from the main method on average (1.3% of their free energies' mean size).", "runs": "The runs below include those on rival forms, whose warnings needn't apply to the forms that are used."}, "results": [{"model": "with 12 outer waters", "equation": "[Ru(H₂O)₆]³⁺ + C₁₀H₈N₂ ⇌ [Ru(C₁₀H₈N₂)(H₂O)₄]³⁺ + 2 H₂O", "known_error": "Against 553 binding constants that were measured, or follow from measured constants, ωB97M-V's values with 12 outer waters were 2.5 powers of ten off on average (50% of their mean size), with a mean error of +1.8. The other methods' average misses were: PBE0-D3(BJ) 3.3, r²SCAN-D4 2.9, CCSD(T) 2.5 (on 131). Between like-charged cases that differ only in the ion or the ligand, the 2741 changes were off by 67% of their measured mean size, and 92% of the 1754 of a power of ten or more had the right sign. Within one oxidation state, the 2708 changes were off by 67% of their measured mean size, and 92% of the 1736 of a power of ten or more had the right sign. The check of ωB97M-V, whose marks were 2 powers of ten, 50% and 85%, was missed. For the 172 with a ligand that we class, like this one, as binding by two donors, the mean error was +2.3, with a standard deviation of 1.8. For the 3 with this ligand, the mean error was +3.6. Too few have this case's charges or this ion to give an error for those.", "scatter": "Independent searches of one solute's outer waters scatter by about 6 kJ/mol, which here is a standard deviation of about 1.3 in the value.", "log₁₀ K of binding": {"ωB97M-V": 17.4, "PBE0-D3(BJ)": 20.6, "r²SCAN-D4": 20.9}, "agreement": "The 3 methods agree in sign, and span 3.5, or 20% of ωB97M-V's value. They share the structures and the model of the water, whose errors aren't in that spread."}, {"model": "with no outer waters", "equation": "[Ru(H₂O)₆]³⁺ + C₁₀H₈N₂ ⇌ [Ru(C₁₀H₈N₂)(H₂O)₄]³⁺ + 2 H₂O", "known_error": "Against 553 binding constants that were measured, or follow from measured constants, ωB97M-V's values with no outer waters were 9.3 powers of ten off on average (185% of their mean size), with a mean error of +9.3. The other methods' average misses were: PBE0-D3(BJ) 10.0, r²SCAN-D4 10.1, LC-ωPBE-D3(BJ) 10.4, CCSD(T) 9.1 (on 188). Between like-charged cases that differ only in the ion or the ligand, the 2741 changes were off by 121% of their measured mean size, and 93% of the 1754 of a power of ten or more had the right sign. Within one oxidation state, the 2708 changes were off by 120% of their measured mean size, and 93% of the 1736 of a power of ten or more had the right sign. The check of ωB97M-V, whose marks were 2 powers of ten, 50% and 85%, was missed. For the 172 with a ligand that we class, like this one, as binding by two donors, the mean error was +9.8, with a standard deviation of 4.6. For the 3 with this ligand, the mean error was +4.7. Too few have this case's charges or this ion to give an error for those.", "log₁₀ K of binding": {"ωB97M-V": 25.7, "PBE0-D3(BJ)": 29.4, "r²SCAN-D4": 29.7, "LC-ωPBE-D3(BJ)": 28.6}, "agreement": "The 4 methods agree in sign, and span 4.0, or 16% of ωB97M-V's value. They share the structures and the model of the water, whose errors aren't in that spread.", "in_another_continuum": {"ωB97M-V in C-PCM": 30.5}}], "free_energy's_parts_kJ_per_mol": {"ωB97M-V energy in a vacuum": -463.3, "ωB97M-V SMD solvation": 328.6, "B3LYP-D4 nuclear motion, with spin and symmetry": -12.0, "total with no outer waters": -146.7, "ωB97M-V change to the model with outer waters": 47.3, "total with 12 outer waters": -99.4}, "species": [{"species": "[Ru(H₂O)₆]³⁺", "spin": "doublet", "spins_tried": ["doublet"], "ωB97M-V_⟨S²⟩": 0.752, "coordination_number": 6, "shape": "octahedral", "bonds_to_the_centre": [{"donor": "H₂O", "B3LYP-D4_lengths_Å": [2.025, 2.026, 2.033, 2.034, 2.084, 2.084], "ωB97M-V_bond_orders": [0.41, 0.41, 0.41, 0.41, 0.35, 0.35]}], "ωB97M-V_charges_e": {"Ru": 1.47, "H₂O, on average": 0.26}, "ωB97M-V_spin_on_the_centre": 0.92, "most_positive_proton": {"on": "O", "ωB97M-V_charge_e": 0.459, "B3LYP-D4_bond_length_Å": 0.975}, "ωB97M-V_levels_eV": {"highest filled": -10.667, "lowest empty": -1.834}, "ωB97M-V_dipole_D": 0.03, "ωB97M-V_SMD_solvation_energy_kJ_per_mol": -1990.6, "B3LYP-D4_zero_point_energy_kJ_per_mol": 409.2, "symmetry_number": 24, "searched": {"relaxations by the learned potential": 396, "constitutions ranked by DFT": 6, "forms that DFT began to relax": 10}, "its_clusters_with_outer_waters": [{"hydrogen_bonds_given_to_the_outer_waters": 12, "hydrogen_bonds_taken_from_them": 2, "ωB97M-V_charge_on_them_e": 0.99, "B3LYP-D4_bonds_to_the_centre_Å": {"H₂O": [2.018, 2.02, 2.039, 2.05, 2.105, 2.11]}, "ωB97M-V_chemical_potential_less_that_with_no_outer_waters_kJ_per_mol": -108.7}, {"hydrogen_bonds_given_to_the_outer_waters": 12, "hydrogen_bonds_taken_from_them": 2, "ωB97M-V_charge_on_them_e": 0.98, "B3LYP-D4_bonds_to_the_centre_Å": {"H₂O": [2.026, 2.027, 2.041, 2.057, 2.096, 2.103]}, "ωB97M-V_chemical_potential_less_that_with_no_outer_waters_kJ_per_mol": -104.3}, {"hydrogen_bonds_given_to_the_outer_waters": 12, "hydrogen_bonds_taken_from_them": 2, "ωB97M-V_charge_on_them_e": 1.02, "B3LYP-D4_bonds_to_the_centre_Å": {"H₂O": [2.021, 2.027, 2.031, 2.058, 2.094, 2.121]}, "ωB97M-V_chemical_potential_less_that_with_no_outer_waters_kJ_per_mol": -104.6}]}, {"species": "C₁₀H₈N₂", "spin": "singlet", "ωB97M-V_most_negative_donor's_charge_e": -0.4, "ωB97M-V_levels_eV": {"highest filled": -8.95, "lowest empty": 0.47}, "ωB97M-V_dipole_D": 5.25, "ωB97M-V_SMD_solvation_energy_kJ_per_mol": -44.4, "B3LYP-D4_zero_point_energy_kJ_per_mol": 414.4, "symmetry_number": 2, "searched": {"relaxations by the learned potential": 176, "constitutions ranked by DFT": 1, "forms that DFT began to relax": 2}, "its_clusters_with_outer_waters": [{"hydrogen_bonds_given_to_the_outer_waters": 0, "hydrogen_bonds_taken_from_them": 2, "ωB97M-V_charge_on_them_e": -0.2, "ωB97M-V_chemical_potential_less_that_with_no_outer_waters_kJ_per_mol": 11.1}, {"hydrogen_bonds_given_to_the_outer_waters": 0, "hydrogen_bonds_taken_from_them": 2, "ωB97M-V_charge_on_them_e": -0.2, "ωB97M-V_chemical_potential_less_that_with_no_outer_waters_kJ_per_mol": 5.3}, {"hydrogen_bonds_given_to_the_outer_waters": 0, "hydrogen_bonds_taken_from_them": 2, "ωB97M-V_charge_on_them_e": -0.19, "ωB97M-V_chemical_potential_less_that_with_no_outer_waters_kJ_per_mol": 10.2}]}, {"species": "[Ru(C₁₀H₈N₂)(H₂O)₄]³⁺", "spin": "doublet", "spins_tried": ["doublet"], "ωB97M-V_⟨S²⟩": 0.754, "coordination_number": 6, "shape": "octahedral", "opposite_each_other": ["H₂O and H₂O", "H₂O and ring N of C₁₀H₈N₂", "H₂O and ring N of C₁₀H₈N₂"], "bonds_to_the_centre": [{"donor": "ring N of C₁₀H₈N₂", "B3LYP-D4_lengths_Å": [2.016, 2.028], "ωB97M-V_bond_orders": [0.53, 0.51]}, {"donor": "H₂O", "B3LYP-D4_lengths_Å": [2.027, 2.029, 2.117, 2.143], "ωB97M-V_bond_orders": [0.41, 0.41, 0.29, 0.27]}], "ωB97M-V_charges_e": {"Ru": 1.34, "C₁₀H₈N₂": 0.72, "H₂O, on average": 0.23}, "ωB97M-V_spin_on_the_centre": 0.94, "most_positive_proton": {"on": "O", "ωB97M-V_charge_e": 0.46, "B3LYP-D4_bond_length_Å": 0.974}, "ωB97M-V_levels_eV": {"highest filled": -9.631, "lowest empty": -1.862}, "ωB97M-V_dipole_D": 9.19, "ωB97M-V_SMD_solvation_energy_kJ_per_mol": -1644.7, "B3LYP-D4_zero_point_energy_kJ_per_mol": 699.6, "symmetry_number": 2, "searched": {"relaxations by the learned potential": 220, "constitutions ranked by DFT": 6, "forms that DFT began to relax": 7}, "B3LYP-D4_harmonic_wavenumbers_cm⁻¹": "57 60 95 122 132 160 166 168 183 192 201 231 241 253 269 286 300 304 329 375 384 391 406 424 437 452 473 496 504 518 549 562 610 661 675 690 746 759 768 774 785 786 830 832 875 913 927 1002 1004 1046 1048 1052 1062 1065 1095 1099 1130 1148 1167 1173 1305 1325 1343 1352 1362 1465 1482 1509 1543 1608 1614 1616 1622 1628 1630 1658 1666 3215 3215 3230 3230 3236 3242 3251 3258 3690 3694 3707 3713 3773 3773 3782 3784", "B3LYP-D4_atoms_Å": "Ru 0.000 0.000 0.000; N -0.609 0.754 -1.782; C -0.309 1.985 -2.227; C -0.758 2.442 -3.462; C -1.540 1.598 -4.252; C -1.852 0.322 -3.786; C -1.373 -0.082 -2.540; C -1.626 -1.391 -1.932; C -2.370 -2.414 -2.518; C -2.537 -3.613 -1.827; C -1.962 -3.766 -0.563; C -1.230 -2.713 -0.027; N -1.069 -1.559 -0.701; H 0.300 2.613 -1.578; H -0.491 3.448 -3.788; H -1.906 1.929 -5.226; H -2.462 -0.355 -4.382; H -2.812 -2.275 -3.504; H -3.115 -4.424 -2.274; H -2.072 -4.688 0.008; H -0.758 -2.780 0.953; O -1.644 0.768 0.908; O 1.692 -0.703 -0.869; O 0.648 -0.788 1.885; O 1.081 1.666 0.733; H -1.713 0.691 1.877; H -2.531 0.633 0.528; H 2.376 -1.110 -0.306; H 1.659 -1.191 -1.711; H 1.235 -1.561 1.815; H -0.076 -1.065 2.473; H 1.746 2.064 0.145; H 1.541 1.466 1.569", "its_clusters_with_outer_waters": [{"hydrogen_bonds_given_to_the_outer_waters": 8, "hydrogen_bonds_taken_from_them": 1, "ωB97M-V_charge_on_them_e": 0.7, "B3LYP-D4_bonds_to_the_centre_Å": {"ring N of C₁₀H₈N₂": [2.026, 2.037], "H₂O": [2.023, 2.066, 2.069, 2.139]}, "ωB97M-V_chemical_potential_less_that_with_no_outer_waters_kJ_per_mol": -67.8}], "the_first_cluster's_B3LYP-D4_atoms_Å": "Ru 0.000 0.000 0.000; N -0.598 0.704 -1.815; C -0.367 1.942 -2.277; C -0.820 2.356 -3.526; C -1.535 1.457 -4.317; C -1.778 0.172 -3.834; C -1.298 -0.184 -2.573; C -1.496 -1.502 -1.954; C -2.173 -2.567 -2.550; C -2.287 -3.771 -1.856; C -1.723 -3.891 -0.584; C -1.058 -2.796 -0.041; N -0.956 -1.637 -0.713; H 0.193 2.611 -1.628; H -0.608 3.371 -3.861; H -1.904 1.750 -5.302; H -2.336 -0.548 -4.431; H -2.604 -2.458 -3.544; H -2.814 -4.613 -2.310; H -1.791 -4.817 -0.013; H -0.597 -2.825 0.946; O -1.700 0.691 0.851; O 1.758 -0.751 -0.791; O 0.471 -0.851 1.906; O 1.065 1.693 0.516; H -1.549 0.893 1.822; H -2.143 1.496 0.423; H 2.390 -0.967 -0.055; H 2.219 -0.048 -1.341; H 1.438 -1.041 1.987; H 0.225 -0.221 2.615; H 0.554 2.558 0.625; H 1.744 1.626 1.246; O 2.964 1.461 2.369; H 2.533 1.415 3.267; H 3.620 2.173 2.411; O -2.623 2.874 -0.195; H -1.839 3.398 0.113; H -3.386 3.249 0.271; O -0.763 3.842 3.480; H -1.512 4.345 3.834; H -0.008 3.993 4.109; O 2.397 -0.759 6.305; H 1.896 -0.834 7.133; H 2.328 -1.638 5.898; O -0.316 3.885 0.799; H -0.450 3.999 1.772; H 0.120 4.705 0.461; O 1.601 1.281 4.663; H 1.844 0.533 5.263; H 0.698 1.094 4.330; O 0.854 6.121 -0.269; H 1.538 5.886 -0.916; H 1.311 6.692 0.370; O -2.745 0.181 5.193; H -2.416 -0.576 5.704; H -3.566 -0.140 4.786; O 2.815 1.373 -1.934; H 3.777 1.453 -1.843; H 2.444 1.914 -1.213; O -0.947 1.110 3.359; H -0.946 2.098 3.437; H -1.601 0.777 4.022; O 1.331 3.952 5.193; H 1.542 2.991 5.098; H 2.114 4.420 4.863; O 3.117 -1.079 1.497; H 3.320 -0.174 1.841; H 3.821 -1.673 1.799"}], "run_times": ["a search by a learned potential (OrbMol-v2, with a cheap continuum), with single points by B3LYP-D4 in C-PCM water in PySCF, 4 runs (3 to 20 atoms): 18 to 353 s each on 8 vCPUs (AMD EPYC).", "relaxation of the likeliest forms by B3LYP-D4 in C-PCM water, in PySCF, 3 runs (19 to 20 atoms): 108 to 863 s each on 8 vCPUs (AMD EPYC).", "a search by a learned potential (OrbMol-v2, with a cheap continuum), with single points and forces by B3LYP-D4 in C-PCM water in PySCF (19 atoms): 160 s on 8 vCPUs (Intel Xeon).", "relaxation of the likeliest forms by B3LYP-D4 in C-PCM water, in PySCF (3 atoms): 17 s on 4 vCPUs (AMD EPYC).", "vibrations by B3LYP-D4 in C-PCM water, in PySCF (3 atoms): 5 s on 4 vCPUs (AMD EPYC).", "def2-TZVPD single points in PySCF, in four functionals in SMD water, and in ωB97M-V also in C-PCM and a vacuum, 7 runs (3 to 20 atoms): 11 to 653 s each on 4 vCPUs (AMD EPYC, Intel Xeon).", "vibrations by B3LYP-D4 in C-PCM water, in PySCF, 2 runs (19 to 20 atoms): 388 to 416 s each on 16 vCPUs (AMD EPYC).", "a search of outer waters by a learned potential (OrbMol-v2, with a cheap continuum), 7 runs (55 to 69 atoms): 809 to 1,976 s each on 32 vCPUs (AMD EPYC, Intel Xeon).", "relaxation with outer waters by B3LYP-D4 in C-PCM water, in PySCF, 6 runs (55 to 56 atoms): 706 to 1,447 s each on 16 vCPUs (AMD EPYC, Intel Xeon).", "vibrations with outer waters by B3LYP-D4 in C-PCM water, in PySCF, 22 runs (55 to 69 atoms): 1,477 to 4,774 s each on 32 vCPUs (AMD EPYC, Intel Xeon).", "def2-TZVPD single points in PySCF, in three functionals in SMD water, 3 runs (55 atoms): 1,145 to 2,246 s each on 16 vCPUs (AMD EPYC).", "def2-TZVPD single points in PySCF, in three functionals in SMD water, 3 runs (56 atoms): 689 to 783 s each on 32 vCPUs (AMD EPYC, Intel Xeon).", "a search by a learned potential (OrbMol-v2, with a cheap continuum), with single points and forces by B3LYP-D4 in C-PCM water in PySCF (36 atoms): 1,074 s on 16 vCPUs (AMD EPYC).", "relaxation of the likeliest forms by B3LYP-D4 in C-PCM water, in PySCF (36 atoms): 2,608 s on 16 vCPUs (Intel Xeon).", "def2-TZVPD single points in PySCF, in four functionals in SMD water, and in ωB97M-V also in C-PCM and a vacuum, 3 runs (33 atoms): 1,543 to 2,207 s each on 8 vCPUs (AMD EPYC).", "vibrations by B3LYP-D4 in C-PCM water, in PySCF (33 atoms): 1,396 s on 32 vCPUs (Intel Xeon).", "relaxation with outer waters by B3LYP-D4 in C-PCM water, in PySCF (69 atoms): 2,619 s on 32 vCPUs (Intel Xeon).", "def2-TZVPD single points in PySCF, in three functionals in SMD water (69 atoms): 4,328 s on 60 vCPUs (AMD EPYC)."]}